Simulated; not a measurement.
{"formula": "NaI3O8", "space_group": "P-4", "property": "point defect", "of": {"defect": "C on O's site", "site": ["O", "4h", 0.2682, 0.4272, 0.7873]}, "method": {"name": "r²SCAN supercell at one k-point, searched from several starting structures in PBEsol, corrected for its size, and set against HSE06's band edges", "program": "VASP 6.6.1, with our DFT code for the band edges and the permittivity, and pydefect 0.10.1 for the correction", "known_error": "Twenty-four acceptors' levels were 0.26 eV from measured ones on average, and mostly too deep; formation energies were 0.5 eV off for Schottky and Frenkel pairs, nearly all in halides, and a like calculation of neutral oxygen vacancies was 0.8 eV off."}, "notes": ["The band edges are HSE06's, by our DFT code, 4.6 eV apart. Aligned by the mean electrostatic potential, HSE06's valence-band top lies 0.65 eV below r²SCAN's, and its conduction-band bottom 0.29 eV above r²SCAN's, whose gap is 3.72 eV with the supercell's settings. These values leave out spin–orbit coupling, which narrows the ground state's gap by 0.09 eV. Unless it is said below, a deep level stays put while those edges move, so its depth changes by that edge's shift.", "The remaining notes are on the crystal's structure and ground state.", "The gap in r²SCAN is typically 20 to 30% too narrow, by our tests."], "caution": "Some of these results are doubtful; see the notes after them.", "values": {"stable_charges": null, "transition_levels": null, "formation_energy_with_fermi_level_at_valence_band_top_eV": null, "formation_energy_with_fermi_level_in_mid_gap_eV": null}, "structure": {"cell": {"a": 8.15, "c": 5.766}, "sites": [["Na", "1a", 0, 0, 0], ["Na", "1c", 0.5, 0.5, 0], ["I", "2g", 0, 0.5, 0.1059], ["I", "4h", 0.23, 0.2482, 0.613], ["O", "4h", 0.0133, 0.2257, 0.6583], ["O", "4h", 0.0891, 0.7343, 0.1412], ["O", "4h", 0.1675, 0.4472, 0.3017], ["O", "4h", 0.2682, 0.4272, 0.7873]], "relaxed_in": "r²SCAN", "starting_structure": "a calculated one from the Materials Project"}, "ground_state": {"method": "r²SCAN", "program": "our DFT code", "energy_above_hull_meV_per_atom": 0, "magnetic_order": "none"}, "notes_on_the_results": {"notes": ["Charges from +4 to −2 were calculated, in a supercell of 48 atoms whose images lie 10.0 Å apart. There, at one mean-value k-point, away from Γ, VASP relaxed 23 defect structures with PBEsol, and then, with r²SCAN, the best at each charge that the defect held. A relaxation stops, often at its first step in the second functional, once it is predicted to gain under 4 meV more in the first or 8 meV in the second, and that gain is counted. One that runs out of steps may have up to 50 meV left. The size correction (after Kumagai and Oba) uses a static permittivity of 7.1 to 17.6 by axis. Of three sites it is on the one that is lowest at a charge of −2, by 0.06 and 0.50 eV in PBEsol. Its other charges were started only there, and on another site its levels may differ. Of the four sites that O has, only three were calculated.", "The defect's levels aren't settled, since at a charge of +4 and −2 the whole cell rearranged. Started from the same rearrangement, the perfect supercell gains nothing that matters in PBEsol, so the rearrangement is the defect's own, and reaches too far for this cell.", "The study goes on without counting those runs of the defect, so none of the numbers below is settled. That leaves no calculated state at a charge of +4, though one there may be stable. It may lie far lower, so any formation energy below may be far too high, and any charge beyond those that were calculated is a guess. As the Fermi level rises through the gap, the defect's charge goes from +3 to +2, then 0, then −1. (+3/+2) lies 1.11 eV above the valence-band top and 3.54 eV below the conduction-band bottom. (+2/0) lies 1.82 eV above the valence-band top and 2.83 eV below the conduction-band bottom. It takes more than one electron at once (negative U), and there the charge +1 lies 0.42 eV higher. (0/−1) lies 2.74 eV above the valence-band top and 1.91 eV below the conduction-band bottom.", "At a charge of −1, with one unpaired electron and 86% of the atoms' spin on one I and one O, it has 1 O at 1.14 Å, where O had 1 I at 1.80 Å and 1 Na at 2.33 Å (of which 1 Na is now 4.89 Å away and 1 I is now 3.07 Å away), and lies 1.9 Å off the site, and one I atom has moved 2.1 Å off its site. At a charge of 0, it has 1 O at 1.15 Å, where O had 1 I at 1.80 Å and 1 Na at 2.33 Å (of which 1 Na is now 4.84 Å away and 1 I is now 2.87 Å away), and lies 2.2 Å off the site, and one I atom has moved 1.3 Å off its site. At a charge of +2, it has 1 O at 1.15 Å, where O had 1 I at 1.80 Å and 1 Na at 2.33 Å (of which 1 Na is now 3.20 Å away and 1 I is now 2.92 Å away), and lies 1.2 Å off the site, and one I atom has moved 1.4 Å away from the defect's site. At a charge of +3, with one unpaired electron and 74% of the atoms' spin on one I and one O, it has 1 O at 1.14 Å, where O had 1 I at 1.80 Å and 1 Na at 2.33 Å (of which 1 Na is now 2.87 Å away and 1 I is now 3.29 Å away), and lies 0.9 Å off the site, and one O atom has moved 1.4 Å off its site.", "Formation energy, not settled: 6.71 eV with the Fermi level in mid-gap (1.97 eV at the valence-band top and 4.80 eV at the conduction-band bottom), with chemical potentials, counted from the elements at 0 K, of −4.09 eV for C and 0.00 eV for O, in equilibrium with solid NaIO₃ from the Materials Project and solid CO₂ from the Materials Project. By these energies the crystal can't form from I₂ and O₂ at 1000 K and 1 bar (−1.06 eV for I and −1.10 eV for O), so the growth that needs the least of those gases is taken, whether or not it is the best.", "At a charge of +2 the defect can capture an electron from the conduction-band bottom, which frees 2.41 eV. Its luminescence isn't settled, since its levels aren't, so these numbers are only for information. The atoms then rearrange, by 22.8 amu^½ Å in mass-weighted distance, and give 1.67 eV to phonons, so the emission peaks at 0.74 eV. Of that relaxation, 0.27 eV is the correction for the cell's size, mostly for the ions' polarisation beyond it. The motion and its forces are only those within the cell. An atom moves by 1.5 Å or more, so that distance is too long if a like site lies nearer. By the forces that set off that motion, the phonons' mean energy is 24 meV, and so the Huang–Rhys factor is 68. That makes the band 0.47 eV wide at half its height in the cold, and 0.72 eV at 300 K. The two states' parabolas cross 0.08 eV up, which is the classical barrier to capture without light. Any error in HSE06's gap passes into these energies. This capture is at the level (+2/+1), 2.24 eV above the valence-band top and 2.41 eV below the conduction-band bottom. That isn't among the levels above, since the state at a charge of +1 misses being stable by 0.42 eV where it comes nearest. In that state, with one unpaired electron and 73% of the atoms' spin on one I and one O, it has 1 O at 1.15 Å, where O had 1 I at 1.80 Å and 1 Na at 2.33 Å (of which 1 Na is now 4.62 Å away and 1 I is now 2.58 Å away), and lies 1.9 Å off the site, and one I atom has moved 1.3 Å off its site.", "At a charge of +4, +2, 0 and −2 at least one starting structure didn't settle, or rearranged the whole cell, and is left out.", "These further numbers aren't settled. States at a charge of +4 and −2 aren't counted, since the whole cell rearranged. If they are counted, then by r²SCAN's own states, at +4, +3, +2, +1, 0, −1 and −2, (+4/+2) lies 1.72 eV above the valence-band top, and (0/−2) lies 1.94 eV below the conduction-band bottom.", "At a charge of 0 it has moved so far that it is really an interstitial beside a vacancy. Only the nearest neighbours are listed, so longer bonds may be left out."]}, "run_times": {"this_property": ["Our DFT code, r²SCAN single point (24 atoms, 24 k-points): 20 s on 4 vCPUs (Intel Xeon).", "Our DFT code, HSE06 single point with band energies (24 atoms, 16 k-points, bands at 2 k-points): 1.9 min on 16 vCPUs (AMD EPYC).", "Our DFT code, r²SCAN single point with band energies (24 atoms, 54 k-points, bands at 4 k-points): 25 s on 4 vCPUs (AMD EPYC).", "Our DFT code, r²SCAN DFPT Γ-point phonons, permittivity and Born charges with their ground state (24 atoms, 24 k-points, 96-point k-mesh for the field's response in a reduced basis): 22 min on 16 vCPUs (Intel Xeon).", "pydefect, finite-size charge corrections, 30 runs: 1 to 4 s each on 4 vCPUs, summing to 57 s.", "Its runs, timed or not, include those on the perfect crystal, and any on an element, but not those behind its hull of competing phases."]}}